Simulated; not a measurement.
{"formula": "Sn5Se6", "space_group": "C2/m", "property": "surface energy and work function", "of": {"face": "(1 3 1)", "termination": "Sn5Se6, with Sn5Se6 at 2.92 Å beneath it as cut"}, "method": {"name": "r²SCAN+rVV10 on a slab", "program": "dft", "known_error": "In our r²SCAN tests, work functions were 0.2 eV too low on average and up to 0.7 (37 faces of 16 crystals), and five elements' mean surface energies within 21% of measurement; compounds' are untested."}, "notes": ["The surface stress is rough: in our test on one face of a metal, it went from 0.8 to 1.9 N/m with the mesh and the thickness.", "The cut breaks 9.8 Sn–Se (2.84 to 2.98 Å) bonds per nm², for the two new faces together.", "The slab is bare and stoichiometric. A learned potential (PET-OMat) chose its cut and starting positions, from which r²SCAN+rVV10 relaxed it. A reconstruction may have been missed, and no other thickness was tried.", "The values leave out spin–orbit coupling."], "caution": "Some of these results are doubtful; see the notes after them.", "values": {"surface_energy_J_per_m2": 0.33, "work_function_eV": 4.7, "tensile_surface_stress_averaged_over_directions_N_per_m": 0.0, "outer_atoms_move_out_from_slab_middle_A": {"Se": {"least": -0.04, "greatest": 0.29}, "Sn": {"least": -0.28, "greatest": 0.09}}}, "structure": {"cell": {"a": 7.126, "b": 12.371, "c": 7.151, "beta": 109.31}, "sites": [["Sn", "2a", 0, 0, 0], ["Sn", "4g", 0, 0.3317, 0], ["Sn", "4h", 0, 0.1635, 0.5], ["Se", "4i", 0.2434, 0, 0.7406], ["Se", "8j", 0.2459, 0.1698, 0.2474]], "relaxed_in": "r²SCAN+rVV10", "starting_structure": "a calculated one from the Alexandria database", "slab": {"atoms": 44, "thickness_A": 11.7, "surface_cell": {"a": 9.23, "b": 11.65, "gamma": 71.5}}}, "ground_state": {"method": "r²SCAN+rVV10", "program": "dft", "energy_above_hull_meV_per_atom": 46, "magnetic_order": "none"}, "notes_on_the_results": {"notes": ["The atoms of so soft a crystal can stay where the learned potential left them, with forces under the limit, so the outer atoms' moves are unsure."]}, "run_times": {"this_property": ["The learned potential PET-OMat, first guess at the structure, which DFT may not use (11 atoms): 13 s on 4 vCPUs (AMD EPYC).", "The learned potential PET-OMat, screening and relaxations of candidate slabs, 3 runs (at most 112 atoms): from 40 s (1 face) to 3.8 min (17 faces) on 16 vCPUs, summing to 5.3 min.", "r²SCAN+rVV10 relaxation in a fixed cell (44 atoms, 15 k-points, cell with vacuum, 9 steps): 78 s on 16 vCPUs (AMD EPYC).", "r²SCAN+rVV10 single point, 4 runs: from 27 s (11 atoms, 690 k-points) to 71 s (22 atoms, 400 k-points) on 16 vCPUs (AMD EPYC), summing to 3.5 min.", "r²SCAN+rVV10 relaxation in a fixed cell, 2 runs (44 atoms, cell with vacuum): 1.7 min (18 k-points, 6 steps) and 3.2 min (16 k-points, 8 steps) on 16 vCPUs (AMD EPYC).", "r²SCAN+rVV10 single point, 2 runs (44 atoms, cell with vacuum): 82 s (30 k-points) and 1.7 min (40 k-points) on 16 vCPUs (AMD EPYC).", "Together these used 4.8 vCPU-hours.", "These runs were for 3 cuts of its faces together."]}}